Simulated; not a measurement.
{"formula": "TiMoSb4", "space_group": "Cm", "property": "optical response and colour of a metal", "method": {"name": "r²SCAN", "program": "dft", "known_error": "In our tests on 21 metals, its reflectance near 633 nm missed the measured one by 4 percentage points in the median, but by 19 to 28 in copper, TiN and AuAl₂, and in an earlier test by 38 in VN."}, "notes": ["The spectrum is that of independent particles, without local fields or spin–orbit coupling. The free electrons' damping isn't calculated, but taken as 0.1 eV. The transitions between bands are smeared by 0.1 eV, and their lifetimes, which would smooth peaks and dips, are left out.", "A reflectance is a flat surface's at normal incidence, and the colour is that of its mirror reflection in daylight. They and ε are means over polarisations. The film is free-standing and has that mean ε, and the sunlight is AM1.5G. The sphere is far smaller than the wavelength, and a value for a range is a mean over photon energy."], "caution": "The crystal's structure or ground state is in some doubt; see the notes after the results.", "values": {"unscreened_plasma_energy_of_free_electrons_eV": null, "polarisation_of_plasmon_and_onset": "none, as they are those of the mean ε", "lowest_plasmon_eV": null, "interband_onset_eV": null, "reflectance_percent": {"450 nm": 52, "550 nm": 51, "633 nm": 51, "650 nm": 52}, "permittivity_at_633_nm": {"ε1": 15, "ε2": 23}, "interband_ε2": {"0.5 eV": 24, "0.75 eV": 19, "1 eV": 19, "1.25 eV": 22, "1.5 eV": 24, "2 eV": 23, "3 eV": 23, "5 eV": 13}, "colour_CIELAB": {"L*": 77, "a*": 0, "b*": -1, "C*": 1}, "sunlight_absorbed_by_an_opaque_piece_percent": 48, "daylight_through_a_10_nm_film_percent": 18, "width_of_hyperbolic_range_eV": 0.0, "absorption_of_a_small_sphere_in_water_um2_per_um3": {"400 to 700 nm": 7.9, "700 to 1350 nm": 2.7}, "mean_interband_ε2_from_800_to_2500_nm": 21}, "structure": {"cell": {"a": 10.189, "b": 3.626, "c": 8.271, "beta": 120.09}, "sites": [["Ti", "2a", 0, 0, 0], ["Mo", "2a", 0.3032, 0, 0.382], ["Sb", "2a", 0.2996, 0, 0.7254], ["Sb", "2a", 0.5571, 0, 0.3005], ["Sb", "2a", 0.7505, 0, 0.088], ["Sb", "2a", 0.9981, 0, 0.65]], "relaxed_in": "r²SCAN", "starting_structure": "a calculated one from the Alexandria database"}, "ground_state": {"method": "r²SCAN", "program": "dft", "energy_above_hull_meV_per_atom": 0, "magnetic_order": "none"}, "notes_on_the_results": {"notes": ["In this method it is a semimetal, whose few free carriers depend on how the Fermi level is smeared. Their plasma energy comes out about 0.9 eV (1.1 nearly perpendicular to the ab plane, 0.9 along b and 0.8 at 6° from a), which is too rough to count as a value, and the plasmon gets none either.", "Up to 8 eV, the mean ε₂ of the transitions between bands has a local peak of 25 at 1.7 eV. It is already over 1 at 0.3 eV, the lowest energy that is looked at, so no onset is given.", "At 633 nm, depending on the polarisation, the reflectance runs from 49 to 55%, a contrast of 6 points.", "The absorption of a small sphere of it in water has no strong, clear peak between 0.5 and 5 eV, but rises to 41 μm² per μm³ by 5 eV. The sphere's plasmon needs ε₁ near −3.5 and a small ε₂.", "From 3.46 eV to 3.95 eV, ε₁ is negative for one polarisation and positive for another. But to count as hyperbolic it has to be larger in size than ε₂ in both, and no such range is 0.05 eV wide. Within that stretch it comes nearest at 3.79 eV, where ε is −2.5 + 21i along b and 2.5 + 20i at 18° from c.", "The remaining notes are on the crystal's structure and ground state.", "The ground state's bands, in r²SCAN, touch or overlap only slightly, and that functional can close a real gap."]}, "run_times": {"this_property": ["r²SCAN single point with independent-particle optics (6 atoms, 480 k-points, 240-point k-mesh for the optics, 91 bands, k·p interpolation between the k-points): 1.7 min on 4 vCPUs (AMD EPYC)."]}}